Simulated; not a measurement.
{"formula": "ScCo3", "space_group": "P6_3/mmc", "property": "band gap", "method": {"name": "HSE06, without phonons or spin–orbit coupling", "program": "dft", "known_error": "In our tests HSE06 closed several narrow gaps, of up to 0.3 eV, and an optical one of 0.75 eV. A zero can also be false where the real crystal has a lower symmetry."}, "notes": ["The remaining notes are on the crystal's structure and ground state.", "r²SCAN puts the magnetic metals Cr, Fe and Co too low in energy beside many of their compounds, so one that has been made can seem unstable, most of all where that element is among its competing phases.", "r²SCAN can give a metal moments that are too large, or that the real one lacks, and can choose the wrong order."], "structure": {"cell": {"a": 4.844, "c": 15.685}, "sites": [["Sc", "2c", "1/3", "2/3", 0.25], ["Sc", "4f", "1/3", "2/3", 0.0373], ["Co", "2a", 0, 0, 0], ["Co", "2b", 0, 0, 0.25], ["Co", "2d", "1/3", "2/3", 0.75], ["Co", "12k", 0.1673, 0.3346, 0.625]], "relaxed_in": "r²SCAN", "starting_structure": "a guess, made by putting other elements into another crystal's structure, and relaxing or resizing it with learned potentials"}, "values": {"band_gap_eV": 0.0}, "ground_state": {"method": "r²SCAN", "program": "dft", "energy_above_hull_meV_per_atom": 15, "band_gap_eV": 0.0, "magnetic_order": "ferromagnetic"}, "notes_on_the_results": {"notes": ["Neither spin has a gap at the Fermi level in HSE06."]}, "run_times": {"this_property": ["HSE06 single point with band energies (24 atoms, 72 k-points, bands at 5 k-points, spin-polarised): 23 min on 32 vCPUs (Intel Xeon).", "HSE06 single point (24 atoms, 72 k-points, spin-polarised): 32 min on 16 vCPUs (Intel Xeon).", "Together these used 21 vCPU-hours."]}}